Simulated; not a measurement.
{"formula": "ZrTi2Pd", "space_group": "P4/mmm", "property": "optical response and colour of a metal", "method": {"name": "r²SCAN", "program": "dft", "known_error": "In our tests on 21 metals, its reflectance near 633 nm missed the measured one by 4 percentage points in the median, but by 19 to 28 in copper, TiN and AuAl₂, and in an earlier test by 38 in VN."}, "notes": ["The spectrum is that of independent particles, without local fields or spin–orbit coupling. The free electrons' damping isn't calculated, but taken as 0.1 eV. The transitions between bands are smeared by 0.1 eV, and their lifetimes, which would smooth peaks and dips, are left out.", "A reflectance is a flat surface's at normal incidence, and the colour is that of its mirror reflection in daylight. They and ε are means over polarisations. The film is free-standing and has that mean ε, and the sunlight is AM1.5G. The sphere is far smaller than the wavelength, and a value for a range is a mean over photon energy.", "The lowest plasmon is taken as the first energy at which ε₁ rises through zero with an ε₂ under 2, or under 5 if that zero is sharp. The strongest peak of energy loss can lie far higher. Over 8 eV ε₁ often grazes zero, so the plasmon can be many eV wide, and another zero could have counted. Its energy hasn't been tested against measurement."], "values": {"unscreened_plasma_energy_of_free_electrons_eV": 3.86, "least_unscreened_plasma_energy_over_polarisations_eV": 3.08, "polarisation_of_plasmon_and_onset": "across c", "lowest_plasmon_eV": 9.68, "interband_onset_eV": null, "reflectance_percent": {"450 nm": 53, "550 nm": 59, "633 nm": 63, "650 nm": 64}, "permittivity_at_633_nm": {"ε1": -8.1, "ε2": 22}, "interband_ε2": {"0.5 eV": 96, "0.75 eV": 71, "1 eV": 42, "1.25 eV": 38, "1.5 eV": 36, "2 eV": 21, "3 eV": 14, "5 eV": 10}, "plasmonic_quality_−ε1/ε2_at_633_nm": 0.36, "colour_CIELAB": {"L*": 82, "a*": 0, "b*": 6, "C*": 6}, "sunlight_absorbed_by_an_opaque_piece_percent": 36, "daylight_through_a_10_nm_film_percent": 22, "width_of_hyperbolic_range_eV": 0.0, "absorption_of_a_small_sphere_in_water_um2_per_um3": {"400 to 700 nm": 15, "700 to 1350 nm": 4.0}, "mean_interband_ε2_from_800_to_2500_nm": 54}, "structure": {"cell": {"a": 3.166, "c": 7.066}, "sites": [["Zr", "1a", 0, 0, 0], ["Ti", "2h", 0.5, 0.5, 0.2772], ["Pd", "1b", 0, 0, 0.5]], "relaxed_in": "r²SCAN", "starting_structure": "a calculated one from the Alexandria database"}, "ground_state": {"method": "r²SCAN", "program": "dft", "energy_above_hull_meV_per_atom": 81, "magnetic_order": "none"}, "notes_on_the_results": {"notes": ["The free electrons' plasma energy is 3.86 eV (4.2 across c and 3.1 along c). The plasmon is given for light polarised across c, where the crystal conducts best. With the transitions between bands, the lowest plasmon lies at 9.68 eV, where that polarisation's ε₁ rises through zero and ε₂, with the free electrons' part, is 1.5.", "Up to 8 eV, the mean ε₂ of the transitions between bands has a local peak of 15 at 4.5 eV. For light polarised across c, the ε₂ of the transitions between bands is already over 1 at 0.3 eV, the lowest energy that is looked at, so no onset is given. A clear window, in which it stays under 1 just above the plasmon, is looked for only where the plasmon lies under 5 eV.", "At 633 nm, by axis, ε is −13 + 23i across c and 1.3 + 22i along c. Depending on the polarisation, it reflects 68% across c and 54% along c, a contrast of 14 points.", "The absorption of a small sphere of it in water has no strong, clear peak between 0.5 and 5 eV, but rises to 50 μm² per μm³ by 5 eV. The sphere's plasmon needs ε₁ near −3.5 and a small ε₂.", "From 1.76 eV to 2.34 eV, ε₁ is negative for one polarisation and positive for another, and that is the widest of several such stretches. But to count as hyperbolic it has to be larger in size than ε₂ in both, and no such range is 0.05 eV wide. Within that stretch it comes nearest at 1.88 eV, where ε is −13 + 25i across c and 1.9 + 21i along c."]}, "run_times": {"this_property": ["r²SCAN single point with independent-particle optics (4 atoms, 784 k-points, 196-point k-mesh for the optics, 70 bands, k·p interpolation between the k-points): 36 s on 4 vCPUs (AMD EPYC)."]}}